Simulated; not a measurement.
{"formula": "Er4Ir7Ge6", "space_group": "Im-3m", "property": "shifts of the vibrations at Γ with pressure", "method": {"name": "harmonic modes at Γ, from force constants by perturbation theory in r²SCAN, in cells with 2% less and more volume, with the shape and atoms relaxed", "program": "Our DFT code, with our own scripts for the modes and their slopes", "known_error": "In our only test on a metal, Sb, the slope was nearly twice the measured one, while in 14 insulators without moments, half of 62 measured slopes, all under 10 cm⁻¹ per GPa, were met within 0.4."}, "notes": ["A Grüneisen parameter is −d ln ν/d ln V, and a slope is that times the frequency over the bulk modulus, both at zero pressure and 0 K.", "In our tests, two codes' Grüneisen parameters differed by up to 0.15 for lines above 170 cm⁻¹, and mostly by up to 0.4 for those from 90 to 150, and none under 90 was compared. For a line near 90 cm⁻¹ that pressure softens fast, they were −5.9 and −4.4.", "In our tests on 20 non-magnetic metals in r²SCAN, 1.5 times the k-points along each axis changed the highest line's Grüneisen parameter by 3% or less in 18, and by 10 and 14% in the other two.", "The k-points can move a metal's low modes far: in our tests a denser mesh raised one by half in one metal, and made a large imaginary one real in another.", "Our tests of these vibrations against measurement had no crystal with a partly filled 4f shell in the core.", "The values leave out spin–orbit coupling.", "The remaining notes are on the crystal's structure and ground state.", "Er is calculated as trivalent, with its 4f electrons held in the core, so their moment and levels are left out. Its PAW file is pslibrary's, regenerated with an added f projector that was set by agreement with VASP.", "The ground state's values with spin–orbit coupling are our DFT code's without it, plus the changes that VASP finds in r²SCAN, since our DFT code can't add it with our PAW files that hold 4f electrons in the core."], "caution": "Some of these results are doubtful; see the notes after them.", "structure": {"cell": {"a": 8.308}, "sites": [["Er", "8c", 0.25, 0.25, 0.25], ["Ir", "2a", 0, 0, 0], ["Ir", "12d", 0.25, 0, 0.5], ["Ge", "12e", 0.3181, 0, 0]], "relaxed_in": "r²SCAN", "starting_structure": "a calculated one from the Materials Project"}, "values": {"highest_mode_slope_cm-1_per_GPa": 2.1, "highest_mode_gruneisen_parameter": 1.52, "least_gruneisen_parameter_of_modes_from_50_cm-1": 1.38, "modes": [{"frequency_cm-1": 52, "symmetry": "T1u", "allowed_in": "infrared", "gruneisen_parameter": 2.5, "slope_cm-1_per_GPa": 0.7, "kinetic_energy_and_motion": "Er 68%, Ir 20%"}, {"frequency_cm-1": 87, "symmetry": "A2u", "allowed_in": "neither Raman nor infrared", "gruneisen_parameter": 2.5, "slope_cm-1_per_GPa": 1.2, "kinetic_energy_and_motion": "Er 100%"}, {"frequency_cm-1": 99, "symmetry": "T2u", "allowed_in": "neither Raman nor infrared", "gruneisen_parameter": 1.7, "slope_cm-1_per_GPa": 0.9, "kinetic_energy_and_motion": "Er 72%, Ir 15%"}, {"frequency_cm-1": 105, "symmetry": "T1u", "allowed_in": "infrared", "gruneisen_parameter": 3.1, "slope_cm-1_per_GPa": 1.9, "kinetic_energy_and_motion": "Ir 80%, Er 16%"}, {"frequency_cm-1": 117, "symmetry": "T1g", "allowed_in": "neither Raman nor infrared", "gruneisen_parameter": 1.5, "slope_cm-1_per_GPa": 1.0, "kinetic_energy_and_motion": "Ir 97%"}, {"frequency_cm-1": 127, "symmetry": "Eu", "allowed_in": "neither Raman nor infrared", "gruneisen_parameter": 2.0, "slope_cm-1_per_GPa": 1.4, "kinetic_energy_and_motion": "Er 100%"}, {"frequency_cm-1": 128, "symmetry": "T2u", "allowed_in": "neither Raman nor infrared", "gruneisen_parameter": 2.2, "slope_cm-1_per_GPa": 1.6, "kinetic_energy_and_motion": "Ir 85%"}, {"frequency_cm-1": 130, "symmetry": "A2g", "allowed_in": "neither Raman nor infrared", "gruneisen_parameter": 2.0, "slope_cm-1_per_GPa": 1.5, "kinetic_energy_and_motion": "Ir 100%"}, {"frequency_cm-1": 133, "symmetry": "T1u", "allowed_in": "infrared", "gruneisen_parameter": 1.9, "slope_cm-1_per_GPa": 1.4, "kinetic_energy_and_motion": "Ir 62%, Er 33%"}, {"frequency_cm-1": 138, "symmetry": "T2g", "allowed_in": "Raman", "gruneisen_parameter": 1.8, "slope_cm-1_per_GPa": 1.4, "kinetic_energy_and_motion": "Ir 94%"}, {"frequency_cm-1": 143, "symmetry": "T1u", "allowed_in": "infrared", "gruneisen_parameter": 2.4, "slope_cm-1_per_GPa": 1.9, "kinetic_energy_and_motion": "Er 51%, Ir 40%"}, {"frequency_cm-1": 145, "symmetry": "Eg", "allowed_in": "Raman", "gruneisen_parameter": 1.8, "slope_cm-1_per_GPa": 1.4, "kinetic_energy_and_motion": "Ir 70%, Ge 30%"}, {"frequency_cm-1": 197, "symmetry": "T1g", "allowed_in": "neither Raman nor infrared", "gruneisen_parameter": 1.58, "slope_cm-1_per_GPa": 1.8, "kinetic_energy_and_motion": "Ge 97%; stretches Ir–Ge"}, {"frequency_cm-1": 207, "symmetry": "T1u", "allowed_in": "infrared", "gruneisen_parameter": 2.15, "slope_cm-1_per_GPa": 2.5, "kinetic_energy_and_motion": "Ge 83%, Ir 17%; stretches Ir–Ge"}, {"frequency_cm-1": 212, "symmetry": "T2g", "allowed_in": "Raman", "gruneisen_parameter": 1.49, "slope_cm-1_per_GPa": 1.8, "kinetic_energy_and_motion": "Ge 94%; stretches Ir–Ge"}, {"frequency_cm-1": 231, "symmetry": "T2u", "allowed_in": "neither Raman nor infrared", "gruneisen_parameter": 1.38, "slope_cm-1_per_GPa": 1.8, "kinetic_energy_and_motion": "Ge 83%, Er 17%; stretches Ir–Ge"}, {"frequency_cm-1": 241, "symmetry": "Eg", "allowed_in": "Raman", "gruneisen_parameter": 1.88, "slope_cm-1_per_GPa": 2.5, "kinetic_energy_and_motion": "Ge 70%, Ir 30%; stretches Ir–Ge"}, {"frequency_cm-1": 243, "symmetry": "A1g", "allowed_in": "Raman", "gruneisen_parameter": 1.74, "slope_cm-1_per_GPa": 2.4, "kinetic_energy_and_motion": "Ge 100%; stretches Ir–Ge"}, {"frequency_cm-1": 244, "symmetry": "T1u", "allowed_in": "infrared", "gruneisen_parameter": 1.52, "slope_cm-1_per_GPa": 2.1, "kinetic_energy_and_motion": "Ge 68%, Ir 26%; stretches Ir–Ge"}], "bulk_modulus_GPa": 179}, "ground_state": {"method": "r²SCAN", "program": "our DFT code", "energy_above_hull_meV_per_atom": 0, "magnetic_order_without_4f_moments": "none"}, "notes_on_the_results": {"notes": ["If it's really a metal, free electrons largely hide the infrared lines.", "A separate calculation of its harmonic spectrum, by frozen waves, found no imaginary mode at its own wavevectors."]}, "run_times": {"this_property": ["Our DFT code, r²SCAN relaxation in a fixed cell, 3 runs (17 atoms, 7×7×7 k-mesh): from 6 s (2 steps) to 8 s (3 steps) on 16 vCPUs (AMD EPYC), summing to 21 s.", "Our DFT code, r²SCAN DFPT Γ-point phonons with their ground state, 3 runs (17 atoms, 7×7×7 k-mesh): 14 to 71 min each on 16 vCPUs, summing to 2.1 h.", "Together these used 34 vCPU-hours."]}}